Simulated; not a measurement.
{"material": "amorphous SiO₂/largely crystalline HfO₂ with an oxide layer of 50% Nb and 50% W", "family": "dipole layers between amorphous silica and largely crystalline hafnia", "design": {"dopant": "W", "codopant": "Nb", "share": 50}, "added_cations_1e14_per_cm2": {"Nb": 3.63, "W": 3.63}, "method": "Learned potentials made this structure. NEP89 quenched the two films, and PET-MAD relaxed them, and then, with every mass set to 25 u, melted the middle of the stack at 5000 K, held it at 3200 K for 4.5 ps, cooled it to 1400 K in 9 ps and then to 100 K, and relaxed it. r²SCAN at 500 eV (PAW, Γ point, dipole correction) then relaxed it for up to 12 steps, towards 0.12 eV/Å. Atoms tagged 0 stayed where the potentials put them, and those tagged 2 moved as one body. The undoped stacks' and crystalline oxides' values were calculated beforehand in the DFT code, with the same PAW files. A threshold shift is the vacuum step of a blank, which is the same stack with a layer of HfO₂, less this stack's.", "check_against_measurements": "This method missed its check: for six elements, differences between mean shifts were 0.32 V off, where 0.25 was allowed and predicting no change gives 0.44. That supports a large change's direction, and not its size. The other quantities are unchecked. No measured shift was compared for Nb. No measured shift was compared for W.", "limits": "There is no silicon channel, gate metal or fixed charge, and the layer was put at the interface by hand. The potentials have no explicit long-range electrostatics. PET-MAD's energies favour large dipoles more than r²SCAN's do, so it probably exaggerates differences between layers. The slab's free faces can set its gap. The melt's height is fixed by an assumed volume for each oxide, which the added thickness mostly repeats.", "note": "This is one small glass. Its step scatters from glass to glass by 0.6 to 1.2 V, depending on the layer, so only the mean of many is a prediction. A state's shares are as the DFT code divides it among the atoms, and another division would give other shares.", "zero_of_the_shifts": "The blank only adds HfO₂ to HfO₂, which should shift nothing, yet its vacuum step lies 0.26 ± 0.05 V from that of the stack with no layer, for an unknown cause. So the zero of these shifts is unsure by about that much, and those from the blank were mostly more negative than the measured ones. This layer's mean shift is negative from the blank and positive from the stack with no layer, so the calculation doesn't show which way it moves a threshold.", "threshold_shift_of_all_cells_V": {"mean": -0.251, "standard_error": 0.067, "cells": 125, "mean_from_the_stack_with_no_layer": 0.015}, "r2SCAN": {"vacuum_step_hafnia_less_silica_eV": -1.482, "slab_gap_eV": 2.771, "highest_filled_state_shares": {"Si": 0.0, "O": 0.96, "Hf": 0.03, "W": 0.0, "Nb": 0.0}, "lowest_empty_state_shares": {"Si": 0.0, "O": 0.36, "Hf": 0.04, "W": 0.37, "Nb": 0.22}, "threshold_shift_V": -0.061, "largest_force_left_eV_per_angstrom": 0.097, "dopants": {"Nb": {"effective_coordination_number": 4.56, "oxygen_bond_angstrom": 1.905, "share_of_its_oxygens_on_Si": 0.17, "share_of_its_oxygens_on_Hf": 0.39}, "W": {"effective_coordination_number": 4.52, "oxygen_bond_angstrom": 1.836, "share_of_its_oxygens_on_Si": 0.1, "share_of_its_oxygens_on_Hf": 0.52}}, "Si_O_Si_bridges": 45, "oxygens_on_one_Si": 6, "O_O_bonds": 0}, "structure_from_the_learned_potentials": {"cell_angstrom": [10.5, 10.5, 30.0], "elements": "Si O Si Si Si O O O O Si O O Si O O O O O Si O O Si O O Si Si O Si O Si O O O O Si O O Si O Si O O O Si Si O Si Si Si O Si O O O Si O O O O O O O O Si O O O O O Si O O Hf O Hf O O O O O O Hf O O O Hf Hf O Hf O O Hf Hf Hf O O Hf O Hf O O Hf Hf Hf O Hf O O O Hf O O Hf Hf Hf O O O O O O Hf O O Hf O O O O O O O O O O Hf O O Hf Hf O O O O W W O O O Nb O O O O O O O O W W O O O O Nb Nb O O O O O Nb O O", "tags": "000010011100010000011100110110011101101110000110110000111001101111001000221212122212212122222111211121122122221122122121122111222221111112111111111111111111111111111111111111", "positions_angstrom": [[8.664, 9.329, 6.144], [10.185, 8.838, 6.083], [7.684, 6.596, 5.997], [7.259, 2.282, 8.423], [7.762, 8.892, 11.499], [2.057, 10.131, 6.065], [5.978, 1.662, 7.629], [2.692, 5.576, 11.169], [4.8, 6.89, 12.086], [2.77, 2.371, 9.003], [9.453, 3.037, 5.15], [3.985, 9.291, 7.54], [4.941, 5.082, 6.17], [10.205, 0.051, 9.267], [10.035, 4.465, 7.399], [1.264, 8.725, 8.128], [8.048, 9.364, 7.664], [1.68, 3.224, 8.196], [7.469, 8.053, 8.463], [2.01, 9.945, 10.384], [3.698, 7.275, 9.522], [3.957, 7.597, 13.284], [6.226, 5.941, 5.654], [8.746, 0.332, 5.533], [5.266, 4.299, 9.042], [4.082, 6.285, 10.766], [8.416, 2.32, 7.307], [9.206, 0.797, 10.321], [4.17, 3.13, 9.187], [5.539, 1.998, 6.083], [4.389, 0.881, 5.813], [0.367, 6.348, 12.196], [0.095, 8.249, 10.509], [7.889, 1.441, 9.643], [3.386, 0.126, 6.854], [3.726, 0.569, 12.125], [0.487, 5.056, 9.814], [2.026, 5.938, 6.017], [8.663, 10.228, 11.385], [3.357, 9.762, 11.259], [6.772, 3.716, 8.96], [6.88, 1.986, 5.16], [7.811, 8.13, 5.395], [4.512, 8.522, 8.841], [0.859, 4.606, 8.313], [10.075, 1.887, 11.135], [1.037, 2.341, 11.638], [1.22, 8.806, 6.507], [1.125, 5.252, 11.297], [5.197, 5.215, 10.338], [9.922, 4.499, 5.77], [8.8, 5.603, 5.374], [1.813, 5.718, 7.618], [5.887, 7.891, 8.322], [10.278, 7.831, 12.041], [0.943, 3.878, 12.1], [0.814, 5.079, 18.394], [4.932, 5.23, 7.773], [3.539, 5.602, 5.551], [7.229, 8.337, 17.952], [1.573, 1.598, 12.977], [0.9, 5.006, 5.254], [4.544, 9.535, 10.142], [0.779, 9.356, 9.538], [7.697, 8.202, 10.037], [8.651, 7.806, 12.351], [4.967, 3.49, 5.859], [1.839, 7.519, 5.764], [0.202, 8.846, 13.24], [8.409, 1.913, 5.736], [7.998, 6.759, 7.611], [3.024, 1.074, 8.098], [6.242, 5.228, 23.324], [7.353, 3.478, 23.034], [10.425, 0.634, 17.65], [10.075, 10.476, 22.836], [8.148, 7.691, 15.481], [7.684, 1.729, 24.848], [3.294, 6.439, 14.2], [4.875, 1.725, 24.8], [10.074, 3.471, 22.832], [3.577, 10.475, 24.423], [10.126, 9.884, 16.069], [2.105, 10.474, 23.031], [7.355, 10.48, 23.034], [1.823, 0.015, 20.228], [0.99, 1.725, 23.313], [6.562, 5.19, 21.229], [0.992, 8.725, 23.316], [2.433, 8.726, 24.846], [2.432, 1.728, 24.839], [8.829, 3.475, 24.421], [0.992, 5.224, 23.314], [7.509, 3.416, 20.522], [5.908, 1.963, 21.17], [5.18, 0.081, 18.524], [6.242, 8.729, 23.322], [10.157, 10.356, 19.539], [2.9, 5.168, 18.876], [0.76, 5.297, 21.27], [4.826, 10.478, 22.84], [3.867, 7.293, 20.888], [6.986, 6.997, 20.357], [8.829, 10.478, 24.423], [7.686, 5.226, 24.85], [0.207, 3.403, 20.51], [10.127, 1.726, 24.792], [4.876, 5.227, 24.799], [2.104, 6.975, 23.032], [6.239, 1.728, 23.323], [10.451, 7.574, 18.362], [7.608, 6.046, 18.725], [3.578, 6.974, 24.424], [3.575, 3.475, 24.423], [5.138, 0.006, 20.58], [10.072, 6.974, 22.832], [4.876, 8.725, 24.796], [8.751, 8.053, 20.662], [2.432, 5.225, 24.845], [4.334, 5.082, 17.089], [3.473, 1.259, 20.624], [8.832, 6.976, 24.424], [7.686, 8.732, 24.85], [9.42, 5.521, 16.763], [3.97, 3.199, 20.9], [3.682, 5.225, 20.918], [4.824, 6.976, 22.839], [10.127, 5.224, 24.789], [4.824, 3.476, 22.841], [2.104, 3.477, 23.028], [10.128, 8.721, 24.792], [1.022, 4.944, 15.628], [3.466, 9.273, 20.554], [0.917, 8.769, 21.215], [0.928, 1.602, 21.248], [0.15, 7.076, 20.475], [5.927, 8.608, 21.27], [7.354, 6.979, 23.039], [8.878, 10.365, 20.934], [3.036, 4.947, 15.481], [8.05, 10.104, 14.194], [2.203, 6.919, 19.754], [0.268, 7.507, 15.537], [2.462, 3.419, 17.072], [3.288, 1.481, 13.78], [5.757, 3.819, 17.49], [4.699, 3.698, 19.087], [6.428, 9.298, 12.294], [2.423, 6.542, 17.036], [0.657, 3.508, 16.988], [8.752, 1.904, 20.943], [1.757, 0.249, 18.296], [6.228, 10.017, 16.106], [7.151, 3.254, 18.539], [5.246, 1.071, 13.985], [7.189, 10.329, 19.885], [6.726, 5.045, 16.332], [5.408, 2.491, 16.506], [6.805, 10.082, 17.838], [0.608, 6.593, 17.002], [2.134, 2.15, 10.465], [8.241, 0.616, 17.608], [2.198, 3.519, 19.888], [5.124, 6.932, 19.483], [9.452, 8.927, 14.723], [7.815, 6.435, 16.936], [2.814, 0.511, 15.074], [9.06, 4.534, 20.292], [3.395, 3.245, 14.319], [4.872, 8.532, 14.258], [0.132, 2.011, 16.098], [6.125, 9.961, 14.129], [3.019, 8.588, 12.361], [10.438, 2.562, 18.583]]}, "structure_after_r2SCAN": {"cell_angstrom": [10.5, 10.5, 30.0], "elements": "Si O Si Si Si O O O O Si O O Si O O O O O Si O O Si O O Si Si O Si O Si O O O O Si O O Si O Si O O O Si Si O Si Si Si O Si O O O Si O O O O O O O O Si O O O O O Si O O Hf O Hf O O O O O O Hf O O O Hf Hf O Hf O O Hf Hf Hf O O Hf O Hf O O Hf Hf Hf O Hf O O O Hf O O Hf Hf Hf O O O O O O Hf O O Hf O O O O O O O O O O Hf O O Hf Hf O O O O W W O O O Nb O O O O O O O O W W O O O O Nb Nb O O O O O Nb O O", "tags": "000010011100010000011100110110011101101110000110110000111001101111001000221212122212212122222111211121122122221122122121122111222221111112111111111111111111111111111111111111", "positions_angstrom": [[8.664, 9.329, 6.144], [10.185, 8.838, 6.083], [7.684, 6.596, 5.997], [7.259, 2.282, 8.423], [7.832, 8.863, 11.478], [2.057, 10.131, 6.065], [5.978, 1.662, 7.629], [2.76, 5.523, 11.16], [4.875, 6.907, 12.047], [2.776, 2.375, 8.999], [9.453, 3.037, 5.15], [3.985, 9.291, 7.54], [4.941, 5.082, 6.17], [10.266, 0.087, 9.262], [10.035, 4.465, 7.399], [1.264, 8.725, 8.128], [8.048, 9.364, 7.664], [1.68, 3.224, 8.196], [7.469, 8.053, 8.463], [2.054, 9.922, 10.398], [3.702, 7.279, 9.534], [4.082, 7.619, 13.274], [6.226, 5.941, 5.654], [8.746, 0.332, 5.533], [5.277, 4.298, 9.034], [4.126, 6.28, 10.759], [8.416, 2.32, 7.307], [9.248, 0.811, 10.316], [4.18, 3.132, 9.188], [5.539, 1.998, 6.083], [4.389, 0.881, 5.813], [0.469, 6.358, 12.181], [0.124, 8.235, 10.458], [7.928, 1.466, 9.646], [3.386, 0.126, 6.854], [3.819, 0.606, 12.056], [0.518, 5.048, 9.821], [2.026, 5.938, 6.017], [8.72, 10.199, 11.336], [3.422, 9.773, 11.25], [6.782, 3.72, 8.942], [6.88, 1.986, 5.16], [7.811, 8.13, 5.395], [4.512, 8.522, 8.841], [0.859, 4.606, 8.313], [10.116, 1.862, 11.182], [1.085, 2.326, 11.66], [1.22, 8.806, 6.507], [1.186, 5.23, 11.293], [5.247, 5.222, 10.323], [9.922, 4.499, 5.77], [8.8, 5.603, 5.374], [1.813, 5.718, 7.618], [5.887, 7.891, 8.322], [10.354, 7.821, 11.994], [0.979, 3.868, 12.107], [0.953, 5.039, 18.344], [4.932, 5.23, 7.773], [3.539, 5.602, 5.551], [7.37, 8.201, 17.828], [1.675, 1.604, 12.985], [0.9, 5.006, 5.254], [4.589, 9.542, 10.121], [0.816, 9.372, 9.535], [7.727, 8.157, 10.03], [8.737, 7.786, 12.324], [4.967, 3.49, 5.859], [1.839, 7.519, 5.764], [0.314, 8.865, 13.148], [8.409, 1.913, 5.736], [7.998, 6.759, 7.611], [3.024, 1.074, 8.098], [6.4, 5.055, 23.228], [7.512, 3.306, 22.937], [10.623, 0.608, 17.572], [10.233, 10.303, 22.74], [8.366, 7.642, 15.41], [7.842, 1.556, 24.751], [3.432, 6.442, 14.168], [5.033, 1.553, 24.703], [10.232, 3.298, 22.736], [3.736, 10.303, 24.326], [10.349, 9.893, 15.96], [2.263, 10.302, 22.934], [7.513, 10.308, 22.938], [2.007, -0.126, 20.121], [1.148, 1.552, 23.217], [6.723, 5.011, 21.13], [1.15, 8.553, 23.219], [2.591, 8.554, 24.749], [2.591, 1.555, 24.743], [8.988, 3.303, 24.324], [1.15, 5.052, 23.218], [7.7, 3.233, 20.456], [6.071, 1.806, 21.066], [5.363, -0.013, 18.453], [6.401, 8.557, 23.226], [10.343, 10.235, 19.416], [3.066, 5.025, 18.772], [0.937, 5.138, 21.175], [4.984, 10.306, 22.744], [4.052, 7.135, 20.795], [7.165, 6.811, 20.257], [8.987, 10.305, 24.326], [7.844, 5.054, 24.754], [0.398, 3.256, 20.416], [10.285, 1.554, 24.696], [5.034, 5.054, 24.702], [2.262, 6.803, 22.936], [6.397, 1.556, 23.227], [10.634, 7.528, 18.255], [7.792, 5.899, 18.606], [3.736, 6.802, 24.328], [3.734, 3.303, 24.327], [5.31, -0.152, 20.49], [10.23, 6.802, 22.736], [5.034, 8.552, 24.699], [8.928, 7.869, 20.534], [2.591, 5.053, 24.748], [4.537, 4.985, 16.99], [3.639, 1.107, 20.546], [8.99, 6.803, 24.327], [7.844, 8.559, 24.753], [9.622, 5.477, 16.655], [4.153, 3.053, 20.782], [3.828, 5.072, 20.821], [4.983, 6.803, 22.743], [10.286, 5.051, 24.693], [4.983, 3.303, 22.744], [2.263, 3.305, 22.931], [10.286, 8.548, 24.695], [1.194, 4.931, 15.505], [3.638, 9.118, 20.419], [1.056, 8.619, 21.112], [1.09, 1.441, 21.151], [0.352, 6.904, 20.342], [6.082, 8.427, 21.17], [7.512, 6.806, 22.943], [9.091, 10.169, 20.83], [3.205, 4.925, 15.416], [8.19, 10.086, 14.134], [2.381, 6.791, 19.664], [0.488, 7.516, 15.451], [2.568, 3.453, 17.028], [3.423, 1.481, 13.731], [5.957, 3.732, 17.391], [4.854, 3.576, 18.968], [6.505, 9.283, 12.265], [2.602, 6.461, 16.968], [0.748, 3.533, 16.889], [8.905, 1.702, 20.86], [1.948, 0.217, 18.206], [6.397, 9.982, 16.051], [7.309, 3.125, 18.462], [5.378, 1.064, 13.908], [7.37, 10.137, 19.809], [6.936, 4.948, 16.22], [5.617, 2.41, 16.394], [6.987, 9.964, 17.78], [0.79, 6.557, 16.888], [2.152, 2.143, 10.461], [8.431, 0.482, 17.554], [2.365, 3.365, 19.776], [5.298, 6.745, 19.389], [9.607, 8.932, 14.658], [7.984, 6.365, 16.829], [2.976, 0.518, 15.039], [9.225, 4.37, 20.215], [3.568, 3.245, 14.243], [5.023, 8.514, 14.251], [0.292, 2.016, 16.015], [6.256, 9.963, 14.096], [3.129, 8.626, 12.387], [10.568, 2.513, 18.481]]}, "run_times": ["melt and quench of 2 cells with the learned potential PET-MAD, 64 runs (174 atoms): 2,181 to 5,642 s each on 4 vCPUs (AMD EPYC, Intel Xeon).", "r²SCAN relaxation, 128 runs (174 atoms): 111 to 949 s each on 16 vCPUs (AMD EPYC, Intel Xeon).", "HSE06 single point, 4 runs (174 atoms): 442 to 530 s each on 16 vCPUs (AMD EPYC)."]}